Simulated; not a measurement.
{"material": "Ta(110) on Ta₂O₅(100) (B-type pentoxide structure)", "family": "metal films on oxides and halides", "design": {"metal": "Ta(110)", "substrate": "Ta2O5(100)"}, "interface": "Ta(110) on Ta₂O₅(100) (B-type pentoxide structure)", "metal_structure": "bcc", "model": "A clean film on a clean face, at 0 K. It is strained to a common cell with at least six of its atoms to a layer, and never to a smaller one or a multiple of that, even where the two lattices match, so it usually meets the face at many different sites. The work of adhesion is the work to part them, or twice the metal's surface energy if that is less. The contact angle follows from it by the Young–Dupré equation.", "method": "r²SCAN+rVV10 with PAW at 450 eV, in the DFT code. The learned potential PET-MAD searched for the face's reconstruction and the film's placing, and DFT relaxed the lowest that it found, with the ceramic's lower half held and the film's outer layers rigid. There is no dipole correction. Each material's crystal and surface energy, and an insulator's band edges, were calculated once beforehand, and aren't among this design's timed runs.", "check_against_measurements": {"summary": "The work of adhesion was compared with published wetting, mostly read at second hand (Harding 1970, Ogino 1973, Li 1992, Gladkikh 2015, and others). Nearly all is of liquid drops, whose works were divided by 0.78, the median ratio of the liquids' measured tensions to the calculated surface energies. On 46 pairs, changes were 0.73 J/m² off, against 0.84 for predicting none, but changes of substrate alone were no better than predicting none, and Fe, Co and Ni on silica came out about 1 J/m² too low. So the least change is supported only for a change of metal. A single contact angle, fitted to all pairs, does better, at 0.60. Pairs that reacted in the laboratory were left out, though some are allowed here, such as Ti on MgO. The angle was not scored, and the height and the barrier are unchecked. Three pairs that were found later, on Y₂O₃ and BaTiO₃, were missed by 0.4 to 0.6 J/m², and leave those figures nearly as they are. Only 16 of the listed crystals were compared, so the rest are unchecked, as are films of Sb, Bi and compounds.", "properties": {"work of adhesion": {"bar": "missed, with an error in a change of 0.73 J/m² where at most 0.45 was allowed, and 73% of signs right where 80% were needed", "least_change_taken_as_resolved": "0.8 J/m²"}}, "failed": {"a work of adhesion's change between two substrates": "an error in a change of 0.68 J/m², against a bar of 0.45 and 0.60 for predicting no change"}}, "warnings": ["There is no Hubbard U, and no spin unless the metal is a magnet, so electrons that pass to the oxide's cations are poorly described."], "work_of_adhesion_J_per_m2": 2.47, "work_to_part_J_per_m2": 2.47, "work_to_part_before_sides_relax_J_per_m2": 3.57, "work_to_part_by_PET_MAD_J_per_m2": 1.98, "contact_angle_degrees": 98, "metal_surface_energy_J_per_m2": 2.86, "ceramic_surface_energy_mean_of_both_faces_J_per_m2": 1.26, "first_layer_above_highest_ceramic_atom_angstrom": 1.58, "first_layer_to_nearest_ceramic_atom": {"Ta–O": {"least_angstrom": 2.02, "mean_angstrom": 2.15}, "Ta–Ta": {"least_angstrom": 2.88, "mean_angstrom": 3.03}}, "in_the_top_angstrom_of_a_cell_of_the_bare_face": "4 O and 2 Ta", "area_angstrom2": 80.1, "film_principal_strains": [0.0243, 0.0188], "angle_as_laid_between_film_shortest_in_plane_bond_and_face_shortest_repeat_degrees": 0.0, "k_mesh": [4, 3, 1], "electron_barrier_with_HSE06_edges_eV": 1.09, "ceramic_HSE06_gap_on_its_mesh_eV": 4.79, "barrier_range_over_the_middle_atoms_eV": 0.6, "barrier_definition": "The bulk's HSE06 conduction edge, lined up on the electrostatic potential at the slab's middle atoms, less the slab's r²SCAN+rVV10 Fermi level. The range is the span of those atoms' line-ups. That span is between single sites of a thin, relaxed slab, and isn't the mean's error. In 173 test designs the innermost atoms alone moved the mean by at most about 0.25 eV.", "bulk_HSE06_and_r2SCAN_edges_seconds_on_16_CPUs": 100, "crystals": ["Ta₂O₅ is indexed in C2/c, with a = 12.782 Å, b = 4.846 Å, c = 5.512 Å, β = 104.2°, as DFT relaxed it. It started from the Crystallography Open Database's entry 1528678, of Nb2O5, which PET-MAD relaxed first."], "structure_relaxed_by_PET_MAD": {"cell_angstrom": [[4.846, 5.512, 0.0], [-9.691, 5.512, 0.0], [0.0, 0.0, 31.153]], "elements": ["O", "O", "O", "O", "O", "O", "Ta", "Ta", "Ta", "Ta", "Ta", "Ta", "O", "O", "O", "O", "O", "O", "O", "O", "O", "O", "O", "O", "O", "O", "O", "O", "O", "O", "Ta", "Ta", "Ta", "Ta", "Ta", "Ta", "O", "O", "O", "O", "O", "O", "O", "O", "O", "O", "O", "O", "Ta", "Ta", "Ta", "Ta", "Ta", "Ta", "O", "O", "O", "O", "O", "O", "O", "O", "O", "O", "O", "O", "O", "O", "O", "O", "O", "O", "Ta", "Ta", "Ta", "Ta", "Ta", "Ta", "O", "O", "O", "O", "O", "O", "Ta", "Ta", "Ta", "Ta", "Ta", "Ta", "Ta", "Ta", "Ta", "Ta", "Ta", "Ta", "Ta", "Ta", "Ta", "Ta", "Ta", "Ta", "Ta", "Ta", "Ta", "Ta", "Ta", "Ta", "Ta", "Ta", "Ta", "Ta", "Ta", "Ta", "Ta", "Ta", "Ta", "Ta", "Ta", "Ta", "Ta", "Ta", "Ta", "Ta"], "positions_angstrom": [[-4.699, 5.942, 5.5], [0.146, 0.429, 5.5], [0.146, 5.942, 5.5], [-4.989, 3.185, 5.5], [-4.989, 8.697, 5.5], [-0.143, 3.185, 5.5], [-3.766, 9.945, 6.303], [1.08, 4.433, 6.303], [-3.766, 4.433, 6.303], [-1.078, 7.189, 6.302], [-5.924, 7.189, 6.302], [-1.078, 1.677, 6.302], [-2.555, 8.439, 6.341], [2.29, 2.927, 6.341], [-2.555, 2.927, 6.341], [-7.133, 5.682, 6.339], [2.558, 5.682, 6.339], [-2.287, 5.682, 6.339], [-4.359, 10.042, 8.094], [0.487, 4.53, 8.094], [-4.359, 4.53, 8.094], [-0.487, 7.285, 8.094], [-5.333, 7.285, 8.094], [-0.487, 1.773, 8.094], [-2.145, 9.157, 9.439], [2.701, 3.645, 9.439], [-2.145, 3.645, 9.439], [-2.701, 6.401, 9.439], [-7.547, 6.401, 9.439], [2.145, 6.401, 9.439], [-1.196, 7.629, 9.828], [-6.042, 7.629, 9.828], [-1.196, 2.117, 9.828], [-8.495, 4.873, 9.827], [1.196, 4.873, 9.827], [-3.649, 4.873, 9.827], [-0.35, 5.832, 10.637], [-5.196, 5.832, 10.637], [-0.35, 0.32, 10.637], [-4.496, 8.588, 10.637], [0.35, 3.076, 10.637], [-4.496, 3.076, 10.637], [-2.07, 7.511, 11.752], [-6.927, 7.514, 11.771], [-2.072, 2.008, 11.804], [-7.624, 4.766, 11.764], [2.064, 4.762, 11.778], [-2.767, 4.743, 11.781], [-1.212, 5.699, 12.515], [-6.084, 5.718, 12.583], [3.622, 5.702, 12.53], [-3.611, 8.458, 12.526], [1.217, 2.941, 12.542], [-3.626, 2.975, 12.628], [-5.142, 4.179, 12.957], [-5.124, 9.696, 12.946], [-0.29, 4.17, 12.992], [-4.559, 6.937, 12.94], [0.29, 1.42, 12.99], [0.281, 6.939, 12.976], [-2.91, 8.862, 14.276], [1.95, 3.263, 14.303], [-3.1, 3.309, 14.442], [-1.976, 6.146, 14.226], [-6.723, 6.021, 14.347], [3.017, 6.013, 14.347], [-4.819, 10.523, 16.353], [0.432, 5.397, 15.501], [-4.567, 5.217, 16.489], [-0.336, 7.987, 16.551], [-5.305, 7.958, 15.449], [-0.032, 2.46, 16.17], [-3.776, 8.918, 15.98], [1.324, 3.847, 15.991], [-3.523, 3.594, 16.349], [-1.184, 6.363, 15.944], [-6.094, 6.355, 16.166], [3.68, 6.462, 16.075], [-2.881, 7.315, 16.626], [-7.436, 7.605, 17.106], [-2.699, 1.835, 16.757], [-7.199, 4.764, 16.618], [2.587, 4.831, 17.13], [-1.844, 4.654, 16.574], [-0.423, 7.661, 18.675], [0.386, 10.521, 18.771], [-2.456, 10.285, 18.62], [-5.334, 10.43, 18.526], [1.505, 13.116, 18.619], [-1.4, 13.13, 18.853], [-4.31, 13.238, 18.464], [-7.304, 13.189, 18.778], [-3.501, 15.962, 18.864], [3.319, 10.348, 18.603], [0.451, 6.311, 21.057], [1.434, 9.061, 21.035], [-1.467, 9.018, 20.995], [-4.364, 9.07, 20.952], [2.414, 11.783, 21.0], [-0.493, 11.78, 21.059], [-3.404, 11.823, 20.924], [-6.291, 11.756, 20.978], [-2.439, 14.55, 20.985], [-5.331, 14.517, 20.964], [-0.495, 7.662, 23.323], [0.474, 10.418, 23.323], [-2.434, 10.418, 23.323], [-5.341, 10.418, 23.323], [1.443, 13.174, 23.323], [-1.464, 13.174, 23.323], [-4.372, 13.174, 23.323], [-7.279, 13.174, 23.323], [-3.403, 15.93, 23.323], [3.381, 10.418, 23.323], [0.474, 6.284, 25.653], [1.443, 9.04, 25.653], [-1.464, 9.04, 25.653], [-4.372, 9.04, 25.653], [2.412, 11.796, 25.653], [-0.495, 11.796, 25.653], [-3.403, 11.796, 25.653], [-6.31, 11.796, 25.653], [-2.434, 14.552, 25.653], [-5.341, 14.552, 25.653]]}, "structure_relaxed_by_DFT": {"cell_angstrom": [[4.846, 5.512, 0.0], [-9.691, 5.512, 0.0], [0.0, 0.0, 31.153]], "elements": ["O", "O", "O", "O", "O", "O", "Ta", "Ta", "Ta", "Ta", "Ta", "Ta", "O", "O", "O", "O", "O", "O", "O", "O", "O", "O", "O", "O", "O", "O", "O", "O", "O", "O", "Ta", "Ta", "Ta", "Ta", "Ta", "Ta", "O", "O", "O", "O", "O", "O", "O", "O", "O", "O", "O", "O", "Ta", "Ta", "Ta", "Ta", "Ta", "Ta", "O", "O", "O", "O", "O", "O", "O", "O", "O", "O", "O", "O", "O", "O", "O", "O", "O", "O", "Ta", "Ta", "Ta", "Ta", "Ta", "Ta", "O", "O", "O", "O", "O", "O", "Ta", "Ta", "Ta", "Ta", "Ta", "Ta", "Ta", "Ta", "Ta", "Ta", "Ta", "Ta", "Ta", "Ta", "Ta", "Ta", "Ta", "Ta", "Ta", "Ta", "Ta", "Ta", "Ta", "Ta", "Ta", "Ta", "Ta", "Ta", "Ta", "Ta", "Ta", "Ta", "Ta", "Ta", "Ta", "Ta", "Ta", "Ta", "Ta", "Ta"], "positions_angstrom": [[-4.699, 5.942, 5.5], [0.146, 0.429, 5.5], [0.146, 5.942, 5.5], [-4.989, 3.185, 5.5], [-4.989, 8.697, 5.5], [-0.143, 3.185, 5.5], [-3.766, 9.945, 6.303], [1.08, 4.433, 6.303], [-3.766, 4.433, 6.303], [-1.078, 7.189, 6.302], [-5.924, 7.189, 6.302], [-1.078, 1.677, 6.302], [-2.555, 8.439, 6.341], [2.29, 2.927, 6.341], [-2.555, 2.927, 6.341], [-7.133, 5.682, 6.339], [2.558, 5.682, 6.339], [-2.287, 5.682, 6.339], [-4.359, 10.042, 8.094], [0.487, 4.53, 8.094], [-4.359, 4.53, 8.094], [-0.487, 7.285, 8.094], [-5.333, 7.285, 8.094], [-0.487, 1.773, 8.094], [-2.145, 9.157, 9.439], [2.701, 3.645, 9.439], [-2.145, 3.645, 9.439], [-2.701, 6.401, 9.439], [-7.547, 6.401, 9.439], [2.145, 6.401, 9.439], [-1.196, 7.629, 9.828], [-6.042, 7.629, 9.828], [-1.196, 2.117, 9.828], [-8.495, 4.873, 9.827], [1.196, 4.873, 9.827], [-3.649, 4.873, 9.827], [-0.35, 5.832, 10.637], [-5.196, 5.832, 10.637], [-0.35, 0.32, 10.637], [-4.496, 8.588, 10.637], [0.35, 3.076, 10.637], [-4.496, 3.076, 10.637], [-2.07, 7.517, 11.72], [-6.934, 7.518, 11.74], [-2.074, 2.004, 11.778], [-7.618, 4.768, 11.741], [2.066, 4.757, 11.751], [-2.77, 4.742, 11.752], [-1.221, 5.716, 12.506], [-6.077, 5.732, 12.575], [3.617, 5.711, 12.532], [-3.591, 8.478, 12.549], [1.222, 2.951, 12.55], [-3.603, 2.991, 12.655], [-5.122, 4.208, 12.966], [-5.093, 9.722, 12.952], [-0.28, 4.188, 12.974], [-4.57, 6.961, 12.92], [0.271, 1.441, 13.0], [0.24, 6.97, 13.008], [-2.834, 8.833, 14.262], [2.006, 3.251, 14.274], [-3.031, 3.303, 14.402], [-2.07, 6.149, 14.16], [-6.769, 6.049, 14.308], [2.944, 5.989, 14.299], [-4.794, 10.567, 16.26], [0.442, 5.424, 15.418], [-4.569, 5.263, 16.435], [-0.331, 8.062, 16.413], [-5.215, 7.975, 15.397], [-0.117, 2.506, 15.981], [-3.709, 8.971, 15.985], [1.303, 3.838, 15.94], [-3.475, 3.648, 16.38], [-1.128, 6.433, 15.791], [-6.077, 6.42, 16.092], [3.667, 6.481, 16.002], [-2.793, 7.369, 16.664], [-7.451, 7.645, 16.98], [-2.723, 1.837, 16.701], [-7.176, 4.82, 16.596], [2.584, 4.832, 17.038], [-1.863, 4.792, 16.482], [-0.502, 7.742, 18.547], [0.363, 10.574, 18.674], [-2.484, 10.381, 18.604], [-5.344, 10.473, 18.479], [1.406, 13.236, 18.626], [-1.436, 13.214, 18.768], [-4.34, 13.314, 18.484], [-7.31, 13.267, 18.72], [-3.509, 15.998, 18.755], [3.318, 10.409, 18.497], [0.426, 6.397, 20.918], [1.41, 9.141, 20.934], [-1.5, 9.075, 20.912], [-4.407, 9.131, 20.884], [2.378, 11.861, 20.878], [-0.53, 11.843, 20.947], [-3.462, 11.884, 20.854], [-6.331, 11.841, 20.882], [-2.473, 14.614, 20.891], [-5.356, 14.595, 20.871], [-0.533, 7.726, 23.16], [0.436, 10.482, 23.16], [-2.471, 10.482, 23.16], [-5.378, 10.482, 23.16], [1.406, 13.238, 23.16], [-1.502, 13.238, 23.16], [-4.409, 13.238, 23.16], [-7.317, 13.238, 23.16], [-3.44, 15.994, 23.16], [3.344, 10.482, 23.16], [0.436, 6.348, 25.49], [1.406, 9.104, 25.49], [-1.502, 9.104, 25.49], [-4.409, 9.104, 25.49], [2.375, 11.86, 25.49], [-0.533, 11.86, 25.49], [-3.44, 11.86, 25.49], [-6.348, 11.86, 25.49], [-2.471, 14.616, 25.49], [-5.378, 14.616, 25.49]]}, "run_times": ["search of a film's placings with PET-MAD (124 atoms): 148 s on 16 vCPUs (AMD EPYC).", "r²SCAN+rVV10 relaxation of a slab, 5 runs (40 to 124 atoms): 51 to 1,855 s each on 16 vCPUs (AMD EPYC, Intel Xeon).", "r²SCAN+rVV10 levels of a slab (124 atoms): 106 s on 16 vCPUs (AMD EPYC)."]}